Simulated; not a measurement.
{"formula": "SrZrO3", "space_group": "Imma", "property": "refractive index and optical absorption", "method": {"name": "r²SCAN by independent particles, moved to HSE06's gap, without excitons, local fields, phonons or spin–orbit coupling", "program": "dft", "known_error": "In our tests on 54 crystals with direct gaps over 1.2 eV, it missed the refractive index measured below the gap by 3% on average, while Abbe numbers were about a quarter too high, and absorption near the edge was often only half the measured."}, "notes": ["Coordinates of k are in the reciprocal axes of the conventional cell.", "The remaining notes are on the crystal's structure and ground state.", "The gap in r²SCAN is typically 20 to 30% too narrow, by our tests."], "values": {"refractive_index_at_long_wavelengths": 1.98, "electronic_permittivity": 3.93, "refractive_index_at_589_nm": 2.02, "refractive_index_at_589_nm_by_polarisation": {"along a": 2.01, "along b": 2.02, "along c": 2.03}, "birefringence_at_long_wavelengths": 0.019, "birefringence_at_589_nm": 0.02, "abbe_number": 38, "onset_of_direct_absorption_at_1_per_μm_eV": 5.48, "onset_above_band_gap_eV": 0.34, "onset_of_direct_absorption_at_10_per_μm_eV": 5.79, "direct_absorption_at_589_nm_per_μm": 0, "efficiency_of_an_ideal_solar_cell_0.5_μm_thick_by_direct_absorption_percent": 0.0}, "structure": {"cell": {"a": 5.825, "b": 8.181, "c": 5.843}, "sites": [["Sr", "4e", 0, 0.25, 0.4895], ["Zr", "4a", 0, 0, 0], ["O", "4e", 0, 0.25, 0.9179], ["O", "8g", 0.25, 0.0451, 0.25]], "relaxed_in": "r²SCAN", "starting_structure": "a calculated one from the Materials Project"}, "ground_state": {"method": "r²SCAN", "program": "dft", "energy_above_hull_meV_per_atom": 0, "magnetic_order": "none"}, "notes_on_the_results": {"notes": ["Every transition is moved up by 1.01 eV, which makes the least direct gap 5.28 eV, as in HSE06. The band gap in HSE06 is 5.13 eV, and without phonons nothing is absorbed between the two.", "The transition across r²SCAN's least direct gap, at a point near k = (0, 0.1, 0), is weak: its Kane energy 2|p|²/m is 0.08 eV, as a mean over polarisations (0.24 along a, 0.00 along b and 0.00 along c). The first transition at that point whose mean Kane energy is 1 eV or more lies 0.34 eV higher.", "Some polarisation reaches 1 per μm at 5.41 eV, and at 5.59 eV all of them do, a spread of 0.18 eV. By axis, it is first reached at 5.41 eV along a, 5.59 eV along b and 5.46 eV along c.", "Up to 12 eV, the mean ε₂, smoothed, has peaks of 5.9 at 7.8 eV, 6.0 at 9.9 eV and 5.4 at 11.5 eV.", "The onsets share the error of HSE06's gap. In our tests on crystals other than halides to which it gave 4 to 6 eV, HSE06 missed 14 measured band gaps by 0.4 eV on average, nearly always too narrow, and 28 edges of absorption by as much, either way."]}, "run_times": {"this_property": ["HSE06 single point with band energies (10 atoms, 48 k-points, bands at 6 k-points): 13 s on 16 vCPUs (AMD EPYC).", "r²SCAN single point with independent-particle optics, 2 runs (10 atoms, 5×5×5 k-mesh): 11 s (1 k-point for the optics, 38 empty bands) and 94 s (51 empty bands) on 4 vCPUs (AMD EPYC).", "Together these used 10 vCPU-minutes."]}}